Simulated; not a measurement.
{"formula": "Nb4W3", "space_group": "Cm", "property": "orbital make-up of the electronic states", "method": {"name": "r²SCAN, with Löwdin's projections of the states", "program": "our DFT code", "known_error": "In our tests on 61 crystals, our DFT code and VASP agreed within 0.05 eV on a centre and 1 point on a share nine times in ten, but another choice of orbitals often changes a share by 10 to 60% of itself, and typically moves a centre by 0.1 eV, or by 0.3 for an early metal's d and 0.7 for a metal's p."}, "notes": ["Our DFT code projects the states on free atoms' orbitals, made orthogonal by Löwdin's method, and our own script averages over energy, so counts and shares are approximate.", "A shell's centre is the mean energy of the middle 80% of its filled states, over all its element's atoms, and its marks are the means around their 10% and 90% points. Its count includes its share of the bonds, so a formally empty shell has one too.", "Energies are from the Fermi level, and states are counted down to −17 eV. A shell may have gaps between its marks, so its centre is a mean and needn't be a level. Weight in a distant band can pull a mark far out, and the centre too.", "Densities of states are of both spins, and are converged to about 5%, except beside narrow peaks and in dips. Those at the Fermi level are averaged over about 0.1 eV, so beside a steep edge they take in its tail.", "The rest of the states lies in shells that aren't named, such as most elements' outer s, or in no orbital, as between the atoms. Most metals' empty p shells aren't projected on, so their neighbours' counts and shares take in part of that weight.", "These states are calculated without spin–orbit coupling, which would split W 5d."], "caution": "The crystal's structure or ground state is in some doubt; see the notes after the results.", "structure": {"cell": {"a": 10.279, "b": 3.221, "c": 7.247, "beta": 98.08}, "sites": [["Nb", "2a", 0, 0, 0], ["Nb", "2a", 0.1406, 0, 0.4319], ["Nb", "2a", 0.2832, 0, 0.8513], ["Nb", "2a", 0.7174, 0, 0.1462], ["W", "2a", 0.4261, 0, 0.2905], ["W", "2a", 0.5679, 0, 0.7114], ["W", "2a", 0.8611, 0, 0.5706]], "relaxed_in": "r²SCAN", "starting_structure": "a calculated one from the Alexandria database"}, "values": {"filled_shells": {"Nb 4d": {"electrons_per_atom": 4.3, "centre_eV": -1.92, "lower_mark_eV": -3.9, "upper_mark_eV": -0.4}, "W 5d": {"electrons_per_atom": 4.9, "centre_eV": -2.16, "lower_mark_eV": -4.0, "upper_mark_eV": -0.6}}, "states_at_the_fermi_level_per_eV_per_atom": 0.75, "mean_states_per_eV_per_atom_in_ranges_from_the_fermi_level": {"−1.5 to 0 eV": 1.26, "−0.3 to 0 eV": 0.98, "0 to 0.3 eV": 0.56, "0 to 1.5 eV": 0.46}, "shares_at_the_fermi_level_percent": {"Nb 4d": 55, "W 5d": 28, "the rest": 16}, "states_at_the_fermi_level_per_eV_per_atom_of_its_element": {"Nb 4d": 0.73, "W 5d": 0.5}}, "ground_state": {"method": "r²SCAN", "program": "our DFT code", "energy_above_hull_meV_per_atom": 15, "magnetic_order": "none"}, "notes_on_the_results": {"notes": ["Within 1.5 eV of the Fermi level the density of states, per eV and atom and averaged over about 0.1 eV, is highest (1.63) at −0.70 eV. It stays above half of that from −2.43 to −0.03 eV, which reaches beyond those 1.5 eV. Within 1.5 eV of the Fermi level it is lowest (0.38) at +1.10 eV.", "The remaining notes are on the crystal's structure and ground state.", "Another structure of this formula, one from OQMD in space group R-3m, lies 9 meV per atom below the crystal."]}, "run_times": {"this_property": ["Our DFT code, r²SCAN single point with density of states (7 atoms, 720 k-points, 3,969-point k-mesh for the density of states): 78 s on 16 vCPUs (AMD EPYC)."]}}